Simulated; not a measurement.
{"film": "amorphous Ga–Zn oxide (Ga:Zn = 1:2)", "defect": "one added H", "method": "Plane-wave PAW DFT in VASP 6.6.1, with the potentials In_d, Ga_d_GW, Zn, O and H, at 450 eV, in a periodic amorphous cell of about 72 metal atoms, made self-consistent at the one k-point (¼, ¼, ¼). Each run begins with a rough one in PBEsol, which in a charged cell gives a BRMIX warning, as it starts from neutral atoms. Every run is a single point at a structure that r²SCAN relaxed in our DFT code, in a cell that a learned potential had quenched. A defect's structure is a minimum from a search about one site. It needn't be the lowest there, nor its charge the stable one. The cell has one defect for about 100 O, and a uniform background cancels any charge. Its O are matched to the perfect film's by the least movement, which also names any vacant site, and a distance from the defect is from the nearest of that site and its H. r²SCAN and LAK are meta-GGAs, and HSE06 is a screened hybrid. A shift is a core electron's binding energy, as XPS sees it, less its element's mean in the perfect cell. An initial-state shift has no hole, and is that of the depth of r²SCAN's 1s level, for the metals too. A shift with the hole comes from the cost in total energy of taking an electron from one atom's O 1s, In 3d, Ga 2p or Zn 2p shell and out of the cell, while the valence electrons relax, without spin, and the atoms and the other core electrons are held. That cost less the 1s level's depth is set against its mean over eight O, or two atoms of that metal, drawn at random from the perfect cell, and the difference is added to the initial-state shift. A defect's cell is aligned with the perfect one on the levels of the half of the atoms that lie furthest from the defect. The atoms described are any hydroxyl's O, the nearest metal to any H on metal and, where electrons are trapped, the nearby metal or pair of metals whose spheres gain most s electrons in r²SCAN. Beside an H, those must also match the metals that hold the electrons in our DFT code. If that leaves no O or no metal, the most changed one is added, which is that within 4 Å whose 1s level the defect moves most, up or down. In, Ga and Zn count as bonded to O within 2.65, 2.35 and 2.5 Å, and to H within 2.45, 2.2 and 2.25, and H to O within 1.3.", "film's_making": "The film is modelled by 7 cubic, periodic and stoichiometric cells of 156 atoms, with no surface and no hydrogen of their own. A learned potential cooled each from a melt, at 30 K/ps from 1,900 to 700 K, at no pressure. Most compositions were cooled more slowly, but those like this one then tend to crystallise. 1 more of this film's cells was dropped for beginning to crystallise. r²SCAN relaxed the cells to zero pressure, though a cube keeps a shear stress of about 1 GPa, and aged them: it put a vacancy (neutral, and +2) or a proton at each O, or a hydride beside each metal atom, relaxed, undid that and relaxed again, and kept any form that was over 0.04 eV lower with no O–O or metal–metal bond. A wider search can still find lower ones. A sputtered or ALD film isn't made so, and its structure may differ.", "known_errors": "An initial-state shift can have the wrong sign beside a defect: in our first 450 or so defects, r²SCAN's hole added 0.4 to 1.0 eV at a hydroxyl, and took 0.3 to 1.0 eV from a metal with trapped electrons, 0.2 ± 0.1 from a hydride's metal and 0.1 ± 0.2 from an O beside a vacancy. Beside a charged defect that was alone, with no free carriers, the shifts would be roughly 0.2 eV higher for each positive charge and lower for each negative one, which can be 100% of them, and that isn't added. The few drawn atoms leave the zero of the shifts with a hole unsure by about 0.04 eV, or 8% of a shift of 0.5 eV. In five defects' cells, a cutoff of 600 eV or four k-points moved r²SCAN's shifts by at most 0.01 eV, or 2% of their mean size. Between gases, such shifts were within about 5% of those of PySCF with all electrons, though each metal had only two or three gases. No larger cell was tried, and no second code has repeated a film.", "lab_check": "Against hydroxyls' measured O 1s shifts in eight crystalline hydroxides and oxyhydroxides, r²SCAN's were 14% (0.16 eV) off on average, mostly too small, which passes our bar of 25%. LAK's and HSE06's were 12% off. In amorphous InGaZnO₄, ZnGa₂O₄ and ZnAl₂O₄, seven separations of O 1s from a metal's line, less the same in that metal's own oxide, were 92% (0.23 eV) off in r²SCAN, which misses that bar, though the sources themselves scatter by 0.1 to 0.3 eV. The shifts of metal–metal bonds in GaSe and InSe had the right sign and were 33% too small, but are too few for a test. No shift at a vacancy or a hydride was checked.", "series": "XPS shifts: added H atoms in amorphous Ga–Zn oxide (Ga:Zn = 1:2)", "cell": {"name": "cell 3, site 128", "atoms_with_no_defect": "Ga24 Zn48 O84", "side_Å": 12.61, "film's_density_g/cm³": 5.14}, "charge": "+1", "hydrogen_is": "a hydroxyl", "atoms_within_4_Å_of_the_defect_or_described_below,_by_their_numbers_in_this_cell,_xyz_in_Å": "H 156: 0.00 0.00 0.00; O 117: -0.60 0.74 -0.20; O 148: 2.16 -0.50 -0.12; Zn 67: -0.09 0.80 -2.35; Ga 3: -2.46 0.53 -0.14; Zn 51: -0.09 2.47 0.81; O 80: -0.13 -1.14 -2.40; Zn 47: 2.42 0.52 1.49; O 87: 1.24 1.89 1.94; Zn 29: 2.05 -2.27 0.75; O 143: 1.67 1.53 -2.30; Ga 6: 2.83 0.27 -1.66; O 128: -2.93 -0.49 -1.54; O 94: -3.15 -0.13 1.39; O 130: -0.99 -1.60 2.99; O 91: 2.10 -1.19 2.66; O 127: -0.10 3.50 -0.79; Zn 53: -1.89 -2.00 -2.32; Ga 5: 1.38 -2.13 -2.60; O 106: 0.37 -3.56 1.16; O 104: -3.13 2.22 -0.43; O 81: 1.77 -3.24 -1.13; O 86: -1.58 1.92 -3.05", "atoms": [{"line": "O 1s of atom 117", "is": "a hydroxyl's O", "neighbours_(and_how_many_O_each_metal_has)": "Ga at 1.87 Å (4 O), Zn at 2.08 Å (4 O), Zn at 2.20 Å (4 O); H at 0.974 Å", "from_the_defect_Å": 0.97, "in_the_perfect_film": "Ga at 1.79 Å (4 O), Zn at 1.93 Å (4 O), Zn at 1.97 Å (4 O)", "moved_from_there_Å": 0.11, "initial-state_shift_in_r²SCAN_eV": 1.13, "of_which_the_change_from_the_perfect_film_eV": 2.06, "shift_with_the_hole_eV": {"r²SCAN": 1.82, "LAK": 1.93, "HSE06": 1.84}}, {"line": "Ga 2p of atom 3", "is": "the most changed metal within 4 Å", "neighbours": "O at 1.79, 1.80, 1.85 and 1.87 Å; nearest metal Zn at 3.21 Å", "from_the_defect_Å": 2.52, "in_the_perfect_film": "O at 1.79, 1.82, 1.83 and 1.88 Å; nearest metal Zn at 3.01 Å", "moved_from_there_Å": 0.05, "initial-state_shift_in_r²SCAN_eV": 0.05, "of_which_the_change_from_the_perfect_film_eV": 0.72, "shift_with_the_hole_eV": {"r²SCAN": 0.1, "LAK": 0.09, "HSE06": 0.1}}], "other_atoms_within_4_Å": {"columns": "the atom (and its neighbours), its distance from the defect in Å, its initial-state shift in r²SCAN, and the change in that from the perfect film, in eV", "rows": ["O 148 (GaZn2) 2.22 -0.48 0.27", "Zn 67 (4 O) 2.48 0.00 0.65", "Zn 51 (4 O) 2.61 -0.27 0.56", "O 80 (GaZn2) 2.66 -0.54 0.23", "Zn 47 (4 O) 2.89 -0.49 0.03", "O 87 (Zn3) 2.98 -0.83 0.11", "Zn 29 (5 O) 3.15 0.27 0.08", "O 143 (GaZn2) 3.23 -0.47 0.16", "Ga 6 (4 O) 3.29 -0.60 0.17", "O 128 (GaZn3) 3.34 -0.32 0.19", "O 94 (Ga2Zn) 3.45 0.37 0.18", "O 130 (Ga3) 3.54 0.95 0.04", "O 91 (GaZn3) 3.59 0.24 0.07", "O 127 (Zn4) 3.59 -0.39 0.20", "Zn 53 (4 O) 3.60 -0.34 0.09", "Ga 5 (4 O) 3.64 -0.55 0.06", "O 106 (GaZn3) 3.77 0.28 0.00", "O 104 (Ga2Zn2) 3.86 0.40 0.29", "O 81 (GaZn3) 3.86 0.07 0.02", "O 86 (GaZn3) 3.94 0.48 0.27"]}, "initial-state_shifts_in_r²SCAN_of_the_cell's_83_O_other_than_a_hydroxyl's": {"mean_change_from_the_perfect_film_of_the_13_within_4_Å_eV": 0.16, "greatest_eV": {"here": 0.95, "at_the_same_sites_in_the_perfect_film": 0.91}, "number_over_+0.8_eV": {"here": 4, "at_the_same_sites_in_the_perfect_film": 3}}, "rough_addition_to_the_shifts_beside_the_defect_if_it_were_alone,_with_no_background_or_free_carriers,_as_a_point_charge_in_the_film's_calculated_static_permittivity_eV": 0.25, "mean_seconds_for_one_hole_on_16_vCPUs,_with_the_last_two_starting_from_r²SCAN's_orbitals": {"the start in PBEsol": 182, "r²SCAN": 252, "LAK": 248, "HSE06": 1892}, "run_times": ["r²SCAN ground state, with core levels and field gradients, in VASP, 2 runs (156 to 157 atoms): 485 to 629 s each on 16 vCPUs (AMD EPYC).", "single points with a core hole in r²SCAN, then LAK, then HSE06, in VASP, 2 runs (157 atoms): 2,040 to 3,112 s each on 16 vCPUs (AMD EPYC, Intel Xeon).", "LAK ground state, with core levels and field gradients, in VASP (157 atoms): 650 s on 16 vCPUs (Intel Xeon).", "HSE06 ground state, with core levels and field gradients, in VASP (157 atoms): 2,763 s on 16 vCPUs (AMD EPYC)."]}